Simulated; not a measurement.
{"formula": "K2PrCl5", "space_group": "Pnma", "property": "band gap under pressure", "method": {"name": "r²SCAN+rVV10, from cells of slightly less and more volume with the shape and atoms relaxed, at 0 K", "program": "our DFT code", "known_error": "In our tests of r²SCAN on nine mostly stiff crystals without moments, the gap's dE/d ln V was on average 1.0 eV from the measured one and its dE/dP 7 meV per GPa, though a soft crystal's error per GPa can be many times that; none of those tests used our PAW files with 4f in the core."}, "notes": ["With 4f held in the core, the band edges are those of the other electrons, and the real crystal may have a 4f level between them.", "The remaining notes are on the crystal's structure and ground state.", "Pr is calculated as trivalent, with its 4f electrons held in the core, so their moment and levels are left out. Its PAW file is pslibrary's, regenerated with an added f projector that was set by agreement with VASP.", "The gap in r²SCAN+rVV10 is usually too narrow, but the 4f levels that are left out, above all Pr's and Tb's, can really lie inside a wide gap, and make the real one narrower still."], "caution": "Some of these results are doubtful; see the notes after them.", "values": {"gap_slope_with_pressure_meV_per_GPa": -21.3, "gap_slope_with_log_volume_eV": 0.49, "least_direct_gap_slope_with_log_volume_eV": -0.05, "hydrostatic_bulk_modulus_GPa": 22.8}, "structure": {"cell": {"a": 12.538, "b": 8.75, "c": 7.908}, "sites": [["K", "8d", 0.1718, 0.0058, 0.0524], ["Pr", "4c", 0.0075, 0.25, 0.5799], ["Cl", "4c", 0.0057, 0.25, 0.9344], ["Cl", "4c", 0.184, 0.25, 0.3664], ["Cl", "4c", 0.2898, 0.25, 0.8319], ["Cl", "8d", 0.0796, 0.545, 0.6692]], "relaxed_in": "r²SCAN+rVV10", "starting_structure": "a calculated one from the Materials Project"}, "ground_state": {"method": "r²SCAN+rVV10", "program": "our DFT code", "energy_above_hull_meV_per_atom": 0, "band_gap_eV": 5.18, "magnetic_order_without_4f_moments": "none"}, "notes_on_the_results": {"notes": ["With 2% less and more volume (steps of 0.02 in ln V), and the shape and atoms relaxed, the pressure changes by +0.48 and −0.43 GPa, which is a bulk modulus of 22.8 GPa. Each 1% of volume changes a by 0.50%, b by 0.12% and c by 0.38%.", "The r²SCAN+rVV10 gap changes by −10 meV when squeezed and by +9 meV when stretched, so dE/d ln V is 0.49 eV and dE/dP is −21.3 meV per GPa.", "The least direct gap changes by +1 meV when squeezed and by −1 meV when stretched, so its dE/d ln V is −0.05 eV and its dE/dP is 2.1 meV per GPa.", "A slope of under 1 eV in the volume is within the method's error, so even its sign is unsure."]}, "run_times": {"this_property": ["Our DFT code, r²SCAN+rVV10 relaxation in a fixed cell, 6 runs (32 atoms, 48 k-points): from 24 s (1 step) to 52 s (5 steps) on 16 vCPUs (AMD EPYC), summing to 3.5 min.", "Our DFT code, r²SCAN+rVV10 single point with band energies, 3 runs (32 atoms, 18 k-points, bands at 20 k-points): 17 to 18 s each on 16 vCPUs (AMD EPYC), summing to 52 s.", "Together these used 70 vCPU-minutes."]}}